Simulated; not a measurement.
{"formula": "Ti2VZn2", "space_group": "C2/m", "property": "Bader charges", "method": {"name": "r²SCAN, with Bader's analysis of the density", "program": "our DFT code", "known_error": "In our tests on over 100 crystals, our DFT code's and VASP's mean charges of an element differed by 0.01 e in the median, and by about 0.3 e at most, in perchlorates, where our DFT code's match a calculation with all the electrons."}, "notes": ["A Bader charge is not an oxidation state: in a salt it's usually smaller, and in an alloy it also counts how the atoms share the space.", "Our own script averages the atoms' charges, and gives any maximum of the density on a bond between two like atoms of a non-metal or metalloid to those atoms.", "Electrons between the atoms, as in an electride, count as an atom's unless the density has a maximum there.", "The remaining notes are on the crystal's structure and ground state.", "r²SCAN can give a metal moments that are too large, or that the real one lacks, and can choose the wrong order."], "values": {"mean_charges_e": {"Ti": 0.77, "V": -0.12, "Zn": -0.72}, "mean_basin_volumes_Å3": {"Ti": 12.8, "V": 15.5, "Zn": 17.3}}, "structure": {"cell": {"a": 12.762, "b": 4.382, "c": 2.766, "beta": 101.56}, "sites": [["Ti", "4i", 0.4, 0, 0.1878], ["V", "2a", 0, 0, 0], ["Zn", "4i", 0.1968, 0, 0.4879]], "relaxed_in": "r²SCAN", "starting_structure": "a calculated one from the Alexandria database"}, "ground_state": {"method": "r²SCAN", "program": "our DFT code", "energy_above_hull_meV_per_atom": 70, "magnetic_order": "antiferromagnetic"}, "run_times": {"this_property": ["Our DFT code, r²SCAN single point with Bader charges (10 atoms, 630 k-points, spin-polarised): 75 s on 16 vCPUs (AMD EPYC)."]}}